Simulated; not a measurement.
{"formula": "SiSeS", "space_group": "Ima2", "property": "a calculation that gave no result", "of": {"calculation": "a switching path"}, "method": {"name": "a switching path, for the crystal as relaxed in r²SCAN+rVV10", "program": "The DFT code for the ground state"}, "notes": ["The remaining notes are on the crystal's structure and ground state.", "The gap in r²SCAN+rVV10 is typically 20 to 30% too narrow, by our tests."], "structure": {"cell": {"a": 5.672, "b": 5.731, "c": 9.7}, "sites": [["Si", "4a", 0, 0, 0], ["Se", "4b", 0.25, 0.2289, 0.1238], ["S", "4b", 0.25, 0.6974, 0.383]], "relaxed_in": "r²SCAN+rVV10", "starting_structure": "a calculated one from the Open Quantum Materials Database"}, "ground_state": {"method": "r²SCAN+rVV10", "program": "dft", "energy_above_hull_meV_per_atom": 15, "magnetic_order": "none"}, "notes_on_the_results": {"notes": ["The polarisation would be the change from a reference, a non-polar structure halfway to the reversed crystal, and each one that DFT was given couldn't be relaxed, or changed too far as it relaxed. The search found only far references, which take a large shear, or a shift of over 1.2 Å for some atom or 0.56 Å as a root mean square. A real crystal may well not switch by so long a route. Of four far references that were found, DFT was given only the nearest two."]}, "run_times": {"this_calculation": ["The learned potential PET-OMat, screening of polarisation-switching paths (6 atoms, 4 paths): 23 s on 4 vCPUs (AMD EPYC).", "r²SCAN+rVV10 relaxation, 2 runs (6 atoms, 72 k-points): 11 s (15 steps) and 12 s (16 steps) on 4 vCPUs (AMD EPYC).", "r²SCAN+rVV10 relaxation, 3 runs (6 atoms): from 12 s (7×7×7 k-mesh, 9 steps) to 15 s (7×7×7 k-mesh, 6 steps) on 16 vCPUs (Intel Xeon), summing to 40 s.", "r²SCAN+rVV10 single point (6 atoms, 9×9×9 k-mesh): 9 s on 4 vCPUs (AMD EPYC).", "Together these used 14 vCPU-minutes."]}}